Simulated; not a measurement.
{"formula": "Ni2Co3Te3O16", "space_group": "Cm", "property": "relaxed structure and formation energy", "method": {"name": "r²SCAN+U (U = 2.4 eV on Ni and 2.3 eV on Co)", "program": "dft", "known_error": "On oxides and halides with a U in our tests, it missed measured formation enthalpies by 0.03 eV per atom and volumes by 1% on average. Its competing phases and elements may have used any of our builds. Put on one zero, their energies agreed within 0.13 meV per atom in nine of ten, but about one magnetic run in fifty ended in another state."}, "notes": ["The values with spin–orbit coupling rest on a further run, with no atom moved and the spins started along c. All the others leave it out.", "The hull is built from a list of measured and predicted phases of these elements, in the same method. Most of those were relaxed by a learned potential and then loosely by DFT, which in a few left the potential's cell as it was.", "The energies of the metals with a U, and of O₂, F₂ and Cl₂, each have a shift that is fitted to measured formation enthalpies.", "A label such as Ni1 counts that element's sites, in the structure's order.", "The formation energy is relative to Ni's fitted energy, Co's fitted energy, trigonal Te and O₂'s fitted energy.", "In our tests on oxides, the gap in r²SCAN with a U missed measured ones by 0.5 eV on average, and was about as often too wide as too narrow.", "r²SCAN+U can choose the wrong magnetic order, or give one to a crystal that really has none."], "caution": "Some of these results are doubtful; see the notes after them.", "values": {"formation_energy_eV_per_atom": -1.018, "energy_above_hull_meV_per_atom": 160, "band_gap_eV": 0.39, "gap_is_direct": false, "least_direct_gap_eV": 0.5, "density_g_per_cm3": 5.68, "volume_Å3_per_atom": 11.37, "magnetic_order": "ferrimagnetic", "kind_of_order_is_decided_in_this_method": true, "net_moment_μB_per_formula_unit": 5.0, "formation_energy_with_spin_orbit_eV_per_atom": -1.01, "band_gap_with_spin_orbit_eV": 0.39, "dimensions_of_bonding": 3, "is_polar": true, "nearest_neighbours_Å": {"Co–O": 1.86, "Te–O": 1.87, "Ni–O": 2.01}, "neighbours": {"Ni1 and Ni2": "6 O at 2.01 to 2.19 Å [NiO₆ octahedron, angles 76 to 100°]", "Co1": "6 O at 2.01 to 2.11 Å [CoO₆ octahedron, angles 80 to 101°]", "Co2": "6 O at 1.86 to 1.98 Å [CoO₆ octahedron, angles 79 to 101°]", "Te1 and Te2": "6 O at 1.87 to 1.99 Å [TeO₆ octahedron, angles 81 to 100°]", "O1 and O4": "2 Co at 1.86 to 1.87 Å and 1 Ni at 2.02 Å", "O2 and O7": "2 Te at 1.99 Å and 1 Ni at 2.15 to 2.19 Å", "O3 and O6": "2 Te at 1.96 to 1.98 Å and 1 Co at 2.09 to 2.11 Å", "O5 and O8": "1 Te at 1.97 to 1.99 Å and 2 Co at 1.96 to 1.98 Å", "O9, O10, O11 and O12": "1 Te at 1.87 to 1.97 Å, 1 Co at 1.89 to 2.06 Å and 1 Ni at 2.01 to 2.10 Å"}, "shortest_distances_of_other_pairs_Å": {"Co–Co": 2.94, "Ni–Co": 2.95}, "lowest_mixture_of_other_formulas": [{"formula": "NiTeO4", "space_group": "P2_1/c", "share_of_atoms": 0.5, "formation_energy_eV_per_atom": -1.219, "structure_is_from": "the Materials Project"}, {"formula": "CoTeO4", "space_group": "P2_1/c", "share_of_atoms": 0.25, "formation_energy_eV_per_atom": -1.258, "structure_is_from": "the Materials Project"}, {"formula": "Co3O4", "space_group": "Fd-3m", "share_of_atoms": 0.194, "formation_energy_eV_per_atom": -1.309, "structure_is_from": "the Materials Project"}, {"formula": "O2", "share_of_atoms": 0.056}], "energy_above_that_mixture_meV_per_atom": 160}, "structure": {"cell": {"a": 10.228, "b": 5.91, "c": 9.033, "beta": 90.56}, "sites": [["Ni", "2a", 0, 0, 0], ["Ni", "2a", 0.323, 0, 0.5148], ["Co", "2a", 0.4827, 0, 0.227], ["Co", "4b", 0.065, 0.2487, 0.7269], ["Te", "2a", 0.8153, 0, 0.7287], ["Te", "4b", 0.2332, 0.2489, 0.2321], ["O", "2a", 0.1289, 0, 0.8317], ["O", "2a", 0.1639, 0, 0.3572], ["O", "2a", 0.3037, 0, 0.1091], ["O", "2a", 0.4927, 0, 0.6306], ["O", "2a", 0.6487, 0, 0.8363], ["O", "2a", 0.6591, 0, 0.3463], ["O", "2a", 0.8134, 0, 0.1174], ["O", "2a", 0.9818, 0, 0.6167], ["O", "4b", 0.0784, 0.2531, 0.1202], ["O", "4b", 0.2268, 0.2594, 0.6227], ["O", "4b", 0.3825, 0.2302, 0.3533], ["O", "4b", 0.4145, 0.2774, 0.8463]], "relaxed_in": "r²SCAN+U (U = 2.4 eV on Ni and 2.3 eV on Co)", "before_relaxation": {"source": "a calculated one from the Alexandria database", "space_group": "P1", "cell": {"a": 5.941, "b": 6.014, "c": 9.191, "alpha": 90.22, "beta": 90.34, "gamma": 119.21}, "sites": [["Ni", "1a", 0, 0, 0], ["Ni", "1a", 0.3508, 0.6736, 0.4891], ["Co", "1a", 0.0308, 0.5152, 0.7762], ["Co", "1a", 0.8572, 0.6784, 0.2729], ["Co", "1a", 0.8636, 0.1834, 0.2783], ["Te", "1a", 0.3583, 0.1774, 0.275], ["Te", "1a", 0.5292, 0.5157, 0.772], ["Te", "1a", 0.5296, 0.0129, 0.7698], ["O", "1a", 0.0069, 0.5063, 0.3692], ["O", "1a", 0.0428, 0.0436, 0.3929], ["O", "1a", 0.1573, 0.3003, 0.1558], ["O", "1a", 0.1689, 0.8627, 0.1561], ["O", "1a", 0.2283, 0.8429, 0.651], ["O", "1a", 0.2297, 0.3889, 0.6518], ["O", "1a", 0.3675, 0.1854, 0.8846], ["O", "1a", 0.3875, 0.697, 0.8944], ["O", "1a", 0.5337, 0.5079, 0.3774], ["O", "1a", 0.5434, 0.0313, 0.3836], ["O", "1a", 0.6675, 0.8286, 0.6456], ["O", "1a", 0.679, 0.338, 0.6576], ["O", "1a", 0.6816, 0.3216, 0.164], ["O", "1a", 0.7443, 0.8717, 0.175], ["O", "1a", 0.8394, 0.6629, 0.8838], ["O", "1a", 0.8413, 0.1725, 0.8794]]}}, "notes_on_the_results": {"notes": ["DFT reaches this structure both by itself and after a learned potential has taken the relaxation's first steps. No distortion of lower symmetry was looked for, except any that an order of spins or orbitals brings, so the crystal may be unstable against one.", "The crystal's relaxation began in space group P1 with 24 atoms in the primitive cell, and ended within 0.03 Å of the higher symmetry of space group Cm.", "Through its 6 O, Ni1 shares edges with 2 Co and 1 Te, and corners with 2 Co and 4 Te. Through its 6 O, Ni2 shares edges with 1 Co and 2 Te, and corners with 4 Co and 2 Te. Through its 6 O, Co1 shares edges with 1 Ni and 4 Te, and corners with 2 Ni. Through its 6 O, Co2 shares edges with 1 Ni, 2 Co and 2 Te, and corners with 2 Ni. Through its 6 O, Te1 shares edges with 1 Ni and 4 Co, and corners with 2 Ni. Through its 6 O, Te2 shares edges with 1 Ni, 2 Co and 2 Te, and corners with 2 Ni.", "No other structure of this formula was found to lie lower.", "In rougher runs, whose k-points may differ, another magnetic order lies only 2.1 meV per Ni or Co atom above the one that is given, and has a gap in r²SCAN+U that is about 0.3 eV wider.", "Occupations of the d shells' natural orbitals, out of 1 for each spin, with U = 2.3 eV on Co and 2.4 eV on Ni: Ni1, majority 1.00 × 3, 0.99 × 2 and minority 0.99 × 3, 0.15, 0.14; Ni2, majority 1.00 × 2, 0.99 × 2, 0.98 and minority 0.99 × 3, 0.14 × 2; Co1, majority 1.00, 0.99 × 4 and minority 0.98 × 2, 0.17, 0.11, 0.05; Co2, majority 1.00, 0.99 × 2, 0.57, 0.54 and minority 0.99 × 2, 0.47, 0.30, 0.27.", "The electrons with a U may settle in several states, and this is the lowest that a search found in this cell.", "The band gap is indirect, from the zone-boundary point k = (0.5, 0.5, 0) to the zone-boundary point k = (1, 0, −0.5). Both edges of the gap belong to the majority spin. The least direct gap within one spin lies at the zone-boundary point k = (1, 0, −0.5). Here k is in the reciprocal axes of the conventional cell."]}, "run_times": {"relaxation_and_ground_state": ["The learned potential PET-OMat, first guess at the structure, which DFT may not use (24 atoms): 18 s on 4 vCPUs (AMD EPYC).", "r²SCAN+U single point, 59 runs (spin-polarised): from 13 s (24 atoms, 48 k-points, light settings) to 90 s (48 atoms, 64 k-points) on 16 vCPUs (AMD EPYC), summing to 32 min.", "r²SCAN+U single point, 8 runs (24 atoms): from 19 s (48 k-points, light settings) to 55 s (36 k-points, spin-polarised) on 4 vCPUs (AMD EPYC), summing to 3.7 min.", "r²SCAN+U search for the lowest filling of the orbitals, 4 runs (24 atoms, spin-polarised, light settings): from 66 s (16 k-points) to 22 min (12 k-points) on 4 vCPUs (AMD EPYC), summing to 38 min.", "r²SCAN+U single point (24 atoms, 48 k-points, spin-polarised): 5.3 min on 16 vCPUs (AMD EPYC).", "r²SCAN+U relaxation, 9 runs: from 81 s (24 atoms, 75 k-points, spin-polarised, 8 steps) to 3.3 min (48 atoms, 40 k-points, spin-polarised, 6 steps) on 16 vCPUs (AMD EPYC), summing to 18 min.", "r²SCAN+U single point with band energies, 4 runs (24 atoms, spin-polarised): from 16 s (48 k-points, bands at 16 k-points) to 88 s (128 k-points, bands at 150 k-points) on 16 vCPUs (AMD EPYC), summing to 3.5 min.", "r²SCAN+U+SOC single point with band energies (24 atoms, 48 k-points, bands at 16 k-points): 67 s on 16 vCPUs (AMD EPYC).", "Together these used 19 vCPU-hours."]}}